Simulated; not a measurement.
{"formula": "BiMn2PaO8", "space_group": "I-4m2", "property": "refractive index and optical absorption", "method": {"name": "r²SCAN+U by independent particles, moved to HSE06's gap, without excitons, local fields, phonons or spin–orbit coupling", "program": "dft", "known_error": "We have no test on magnets, and in our tests on 54 other crystals with direct gaps over 1.2 eV, it missed the refractive index measured below the gap by 3% on average."}, "notes": ["Spin–orbit coupling, which is left out, narrows the band gap by an estimated 0.07 eV, and may move the onsets by as much.", "The onsets share the error of HSE06's gap. In our tests on 44 magnetic insulators of 3d metals, HSE06 missed the measured gap, mostly an edge of absorption, by 0.7 eV on average, and was usually too wide.", "The remaining notes are on the crystal's structure and ground state.", "Few compounds of Pa have been made, so a missing competing phase is likelier than usual.", "In our tests on oxides, the gap in r²SCAN with a U missed measured ones by 0.5 eV on average, and was about as often too wide as too narrow.", "r²SCAN+U can choose the wrong magnetic order, or give one to a crystal that really has none."], "caution": "Some of these results are doubtful; see the notes after them.", "structure": {"cell": {"a": 7.036, "c": 6.612}, "sites": [["Bi", "2a", 0, 0, 0], ["Mn", "2b", 0, 0, 0.5], ["Mn", "2c", 0, 0.5, 0.25], ["Pa", "2d", 0, 0.5, 0.75], ["O", "8i", 0.1833, 0, 0.3156], ["O", "8i", 0.3286, 0, 0.9478]], "relaxed_in": "r²SCAN+U (U = 1.7 eV on Mn)", "starting_structure": "a calculated one from the Alexandria database"}, "values": {"refractive_index_at_long_wavelengths": 2.48, "electronic_permittivity": 6.14, "refractive_index_at_589_nm": 2.82, "refractive_index_at_589_nm_by_polarisation": {"across c": 2.81, "along c": 2.83}, "birefringence_at_long_wavelengths": 0.15, "birefringence_at_589_nm": 0.098, "abbe_number": null, "onset_of_direct_absorption_at_1_per_μm_eV": 2.15, "onset_above_band_gap_eV": 0.15, "onset_of_direct_absorption_at_10_per_μm_eV": 2.59, "direct_absorption_at_589_nm_per_μm": 0.28, "efficiency_of_an_ideal_solar_cell_0.5_μm_thick_by_direct_absorption_percent": 18.0}, "ground_state": {"method": "r²SCAN+U", "program": "dft", "energy_above_hull_meV_per_atom": 211, "magnetic_order": "antiferromagnetic"}, "notes_on_the_results": {"notes": ["Every transition is moved up by 1.04 eV, which makes the least direct gap 2.03 eV, as in HSE06. The band gap in HSE06 is 1.99 eV, and without phonons nothing is absorbed between the two.", "The transition across r²SCAN+U's least direct gap is forbidden or nearly so: its Kane energy 2|p|²/m is under 0.01 eV. No transition at that point up to 3.0 eV higher has a mean Kane energy of 1 eV.", "Some polarisation reaches 1 per μm at 2.12 eV, and at 2.49 eV all of them do, a spread of 0.36 eV. By axis, it is first reached at 2.14 eV across c and 2.20 eV along c.", "Up to 9 eV, the mean ε₂, smoothed by 0.1 eV, has peaks of 4.2 at 3.1 eV, 6.5 at 4.3 eV, 5.2 at 6.2 eV and 5.2 at 6.8 eV.", "Light of 589 nm lies above the direct gap, so the index there is the real part of a complex one, which we haven't tested and which can change fast with the wavelength. The mean index rises by 0.4448 from 656 to 486 nm, for an Abbe number of 4.1, which doesn't count, since the crystal absorbs at or near those wavelengths.", "Sunlight (AM1.5G) offers 14.8 mA/cm² above the band gap of 1.99 eV, of which a film 500 nm thick on a mirror, with no reflection at its front, absorbs 11.6. With only the radiative loss of a perfect absorber with that gap, a film's efficiency would be 18.0%. That is as uncertain as the absorption near the edge.", "The shift exceeds the gap that it corrects, so the strength of the absorption near the edge is uncertain. Where that absorption is strong, the index is uncertain too, even at long wavelengths. In a magnet one shift for all transitions is crude, and those within an ion's own shell, which colour many such crystals, are missing. Its magnetic order, with its orbitals, has less symmetry than the given structure, and so adds to any difference between polarisations. Domains, or warmth, would average that part out. If p, d or f levels of Bi and Pa form a band edge, spin–orbit coupling mixes them, which can brighten a weak or forbidden transition, though not one that parity forbids, and can shrink the spread between polarisations. r²SCAN+U misplaces the f levels of Pa, so the transitions from or to them are unreliable.", "The order of its spins splits polarisations that the given structure makes alike, so the spread of the onsets is unsure, and the birefringence may owe something to that order.", "The remaining notes are on the crystal's structure and ground state.", "In its magnetic order, a distortion shifts atoms by up to 0.01 Å, which is averaged out in the structure that is given."]}, "run_times": {"this_property": ["HSE06 single point with band energies (24 atoms, 30 k-points, bands at 6 k-points, spin-polarised): 12 min on 16 vCPUs (Intel Xeon).", "r²SCAN+U single point with independent-particle optics, 2 runs (24 atoms, 128 k-points, spin-polarised): 2.8 min (1 k-point for the optics, 75 empty bands) and 44 min (115 empty bands, k·p interpolation between the k-points) on 16 vCPUs (Intel Xeon).", "Together these used 16 vCPU-hours."]}}